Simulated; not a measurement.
{"formula": "CoFeAlO4", "space_group": "P4_1", "property": "refractive index and optical absorption", "method": {"name": "r²SCAN+U by independent particles, moved to HSE06's gap, without excitons, local fields, phonons or spin–orbit coupling", "program": "dft", "known_error": "We have no test on magnets, and in our tests on 54 other crystals with direct gaps over 1.2 eV, it missed the refractive index measured below the gap by 3% on average."}, "notes": ["In a magnet one shift for all transitions is crude, and those within an ion's own shell, which colour many such crystals, are missing.", "The onsets share the error of HSE06's gap. In our tests on 44 magnetic insulators of 3d metals, HSE06 missed the measured gap, mostly an edge of absorption, by 0.7 eV on average, and was usually too wide.", "The remaining notes are on the crystal's structure and ground state.", "In our tests on oxides, the gap in r²SCAN with a U missed measured ones by 0.5 eV on average, and was about as often too wide as too narrow.", "r²SCAN+U can choose the wrong magnetic order, or give one to a crystal that really has none.", "With a U, an order of the d orbitals can distort a crystal far more than it really does."], "structure": {"cell": {"a": 5.852, "c": 8.157}, "sites": [["Co", "4a", 0.0004, 0.2484, 0], ["Fe", "4a", 0.2538, 0.7455, 0.1243], ["Al", "4a", 0.2511, 0.4992, 0.7488], ["O", "4a", 0.0205, 0.7283, 0.7528], ["O", "4a", 0.0233, 0.2667, 0.7444], ["O", "4a", 0.2668, 0.4833, 0.9828], ["O", "4a", 0.2685, 0.5152, 0.5161]], "relaxed_in": "r²SCAN+U (U = 2.3 eV on Co and 2.5 eV on Fe)", "starting_structure": "a calculated one from the Open Quantum Materials Database"}, "values": {"refractive_index_at_long_wavelengths": 2.06, "electronic_permittivity": 4.26, "refractive_index_at_589_nm": 2.17, "refractive_index_at_589_nm_by_polarisation": {"across c": 2.17, "along c": 2.16}, "birefringence_at_long_wavelengths": 0.007, "birefringence_at_589_nm": 0.008, "abbe_number": 11, "onset_of_direct_absorption_at_1_per_μm_eV": 2.97, "onset_above_band_gap_eV": 0.09, "onset_of_direct_absorption_at_10_per_μm_eV": 3.35, "direct_absorption_at_589_nm_per_μm": 0, "efficiency_of_an_ideal_solar_cell_0.5_μm_thick_by_direct_absorption_percent": 4.8}, "ground_state": {"method": "r²SCAN+U", "program": "dft", "energy_above_hull_meV_per_atom": 20, "magnetic_order": "ferrimagnetic"}, "notes_on_the_results": {"notes": ["Every transition is moved up by 0.96 eV, which makes the least direct gap 2.92 eV, as in HSE06. The band gap in HSE06 is 2.87 eV, and without phonons nothing is absorbed between the two.", "The transition across r²SCAN+U's least direct gap, at Γ, is weak: its Kane energy 2|p|²/m is 0.23 eV, as a mean over polarisations (0.12 across c and 0.46 along c). That is summed over the 4 transitions within about 0.03 eV of the lowest. The first transition at that point whose mean Kane energy is 1 eV or more lies 2.74 eV higher.", "The polarisations' onsets lie close together: their spread, from where one reaches 1 per μm to where all do, is 0.03 eV.", "Up to 10 eV, the mean ε₂, smoothed by 0.1 eV, has peaks of 3.7 at 3.7 eV, 3.1 at 5.8 eV and 3.4 at 7.6 eV.", "Sunlight (AM1.5G) offers 2.6 mA/cm² above the band gap of 2.87 eV, of which a film 500 nm thick on a mirror, with no reflection at its front, absorbs 2.0. With only the radiative loss of a perfect absorber with that gap, a film's efficiency would be 4.8%.", "The remaining notes are on the crystal's structure and ground state.", "The crystal's structure is within 0.1 Å of space group P4_122.", "The crystal's relaxation began in space group P4_122 with 28 atoms in the primitive cell, and didn't keep that symmetry."]}, "run_times": {"this_property": ["HSE06 single point with band energies (28 atoms, 32 k-points, bands at 2 k-points, spin-polarised): 72 s on 16 vCPUs (AMD EPYC).", "r²SCAN+U single point with independent-particle optics (28 atoms, 150 k-points, 75-point k-mesh for the optics, 233 bands, k·p interpolation between the k-points, spin-polarised): 78 s on 16 vCPUs (AMD EPYC).", "r²SCAN+U single point with independent-particle optics (28 atoms, 150 k-points, 1 k-point for the optics, 77 empty bands, spin-polarised): 1.9 min on 16 vCPUs (AMD EPYC).", "Together these used 70 vCPU-minutes."]}}